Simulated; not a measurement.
{"what": "The passage of one Pt atom through monolayer 1H-MoS₂ with one S vacancy in the upper face.", "series": ["Metals through monolayer 1H-MoS₂ with one S vacancy in the upper face (the metal changes)", "Pt through monolayer 1H-MoS₂ with one S vacancy in the upper face, under biaxial tension (the strain changes)", "Pt through openings in monolayer 1H-MoS₂ (the opening changes)", "Pt through sheets with one chalcogen vacancy in the upper face (the sheet changes)"], "method": "Plane-wave PAW DFT in our DFT code, with a smooth cutoff about 570 eV, Gaussian smearing of 0.01 eV, a dipole correction and a search for lower electronic states at each minimum and top. Structures, and every value that names no other method, are from r²SCAN+rVV10 on Γ alone, at its own lattice constant. The values of HSE06+rVV10, rev-vdW-DF2, RPBE are single points at those structures, and not their own minima or saddles. HSE06's rVV10 has our DFT code's own fitted damping. RPBE has no dispersion. Each value under energies includes the change that r²SCAN+rVV10 gave on a Γ-centred 3×3 k-mesh. The periodic cell is neutral, with one guest, and the sheet free-standing, with no substrate, metal film or field. Energies are static, with no zero-point or thermal terms, and with collinear spin and no spin–orbit coupling.", "search": "The learned potential PET-MAD-S 1.6 proposed the structures: it dropped the atom on up to ten spots of each face (or of one, where they're alike) and put it at 16 random places in the sheet, all within 2.4 Å of the defect's middle, and relaxed 14 ways through, of which 2 had their minima relaxed in DFT. The minima and tops given here were then relaxed in r²SCAN+rVV10, with every atom free and the cell fixed, the tops by a climbing elastic band. The atom was also dropped into the widest channel in r²SCAN+rVV10 itself. The path is the lowest over all those hops, which may be joined through copies by symmetry. Hops that looked far lower than the highest weren't climbed. No path was tried on which the atom stays behind in place of one of the sheet's, so a lower route may exist.", "lab_check": "The barriers are unchecked, as we found no measured one for a metal's passage through a known opening. Against related measurements, mostly on supported sheets or bulk crystals, r²SCAN+rVV10 missed two of our marks. Taking a top under the free atom's energy plus 0.3 eV as passable, it gave 4 of 5 reported outcomes (3 of them inferred with DFT's help), but not the only one that was blocked, Au at bilayer silica. For K on graphene it gave a binding 46% (0.46 eV) stronger, and a height just over 7% lower, than those on graphite, against marks of 25% and 7%. It met our marks on 6 bond lengths in graphene's holes (1.2% off on average; 4 are EXAFS fits of N-doped carbon powders) and on adatoms' sites and magnetism (5 of 6 right, but not Co's site).", "known_errors": "The search can miss a lower path or minimum. A second one, with other random starts and twice the effort, moved 5 of 58 random cases' barriers by over 0.1 eV: one down by 0.4 eV (53%), and four up by 8 to 14%. Another learned potential led DFT to a barrier over 0.1 eV lower in 2 of 27 (by 4 to 5%), and to such a deeper minimum in 1 of 28 (by 7% of its binding). Cells about twice as large moved 10 barriers by 0.05 eV on average (1.5% of their mean, but 45% of the smallest), and their binding energies by up to 7%, though the cases that depend most on the k-mesh weren't among them. In 4 cases VASP, on the same structures, differed by up to 0.02 eV in the barrier (at most 8%) and up to 0.13 eV in the binding energy (29% of that one).", "definitions": "A minimum counts if the guest has pulled none of the sheet's atoms from its place and lies within 3.2 Å of the defect's axis, or else only where no other was found. A landing is the lowest such one that an atom dropped from that side relaxed into, which can lie within the sheet, or at which the proposed paths stopped at over 2.1 Å from the middle on that side, if the way from there has the same top. A barrier is the path's top over that landing, so it leaves out the energy to get away again afterwards. The binding energy is the free atom's and the empty sheet's, less that of the deepest minimum that counts, which needn't lie on the path. A height is over the sheet's middle plane, as that lies about the atom. The solid metal is fcc Pt.", "empty_sheet": {"cell": "Mo27S53", "unstrained_lattice_constant_A": 3.172, "faces_are_alike": false, "widest_straight_channel_radius_to_the_nuclei_A": 1.76, "cell_moment_muB": {"r²SCAN+rVV10": 0.0, "HSE06+rVV10": 0.0, "rev-vdW-DF2": 0.0, "RPBE": 0.0}, "highest_filled_and_lowest_empty_level_from_the_upper_vacuum_eV": {"r²SCAN+rVV10": [-6.08, -4.83], "HSE06+rVV10": [-6.37, -4.65]}, "about": "This is the lowest form that was found from starts near the plain cut. One whose atoms have hopped to other sites could be lower.", "largest_move_as_the_opening_relaxed_A": 0.1}, "free_atom_moment_muB": {"r²SCAN+rVV10": 2.0, "HSE06+rVV10": 2.0, "rev-vdW-DF2": 2.0, "RPBE": 2.0}, "outcome": "In r²SCAN+rVV10 the cell's moment is 0 μB at the upper landing and 2 at the top, so the barrier assumes that the spin changes freely on the way.", "energies": {"barrier_from_above_eV": {"r²SCAN+rVV10": 5.72, "HSE06+rVV10": 5.45, "rev-vdW-DF2": 5.76, "RPBE": 5.88}, "barrier_from_below_eV": {"r²SCAN+rVV10": 3.01, "HSE06+rVV10": 2.64, "rev-vdW-DF2": 3.13, "RPBE": 3.48}, "binding_energy_eV": {"r²SCAN+rVV10": 5.8, "HSE06+rVV10": 5.66, "rev-vdW-DF2": 5.68, "RPBE": 4.52}, "top_over_the_free_atom_eV": {"r²SCAN+rVV10": -0.08, "HSE06+rVV10": -0.22, "rev-vdW-DF2": 0.08, "RPBE": 1.36}, "deepest_minimum_over_the_solid_metal_eV": {"r²SCAN+rVV10": 0.31}, "top_over_the_solid_metal_eV": {"r²SCAN+rVV10": 6.03}, "deepest_minimum_over_an_adatom_on_the_perfect_sheet_eV": {"r²SCAN+rVV10": -2.68, "HSE06+rVV10": -2.78, "rev-vdW-DF2": -2.6, "RPBE": -2.38}, "top_over_an_adatom_on_the_perfect_sheet_eV": {"r²SCAN+rVV10": 3.04, "HSE06+rVV10": 2.66, "rev-vdW-DF2": 3.16, "RPBE": 3.5}}, "agreement": {"barrier_from_above": "The 4 functionals span 0.43 eV (8% of r²SCAN+rVV10's value), and agree on the sign.", "binding_energy": "The 4 functionals span 1.28 eV (22% of r²SCAN+rVV10's value), and agree on the sign.", "top_over_the_free_atom": "The 4 functionals span 1.58 eV, and differ in sign."}, "rates": {"about": "log₁₀ of the passages a second of an atom at the upper landing, by Arrhenius's law with an assumed, and not calculated, attempt frequency of 10¹³ per second. It leaves out getting away on the far side, and the atom's leaving by easier ways.", "at_100_C": {"r²SCAN+rVV10": -64.3, "HSE06+rVV10": -60.6, "rev-vdW-DF2": -64.8, "RPBE": -66.4, "spread_in_decades": 5.8}, "at_400_C": {"r²SCAN+rVV10": -29.8, "HSE06+rVV10": -27.8, "rev-vdW-DF2": -30.1, "RPBE": -31.0, "spread_in_decades": 3.2}}, "landing_from_above": {"height_A": 1.81, "nearest_neighbours_A": {"Mo": [2.61, 2.61, 2.61]}, "guest_hirshfeld_moment_muB": 0.0, "guest_bader_charge_e": -0.4, "largest_move_of_a_sheet_atom_A": 0.11, "cell_moment_muB": {"r²SCAN+rVV10": 0.0, "HSE06+rVV10": 0.0, "rev-vdW-DF2": 0.0, "RPBE": 0.0}, "highest_filled_and_lowest_empty_level_from_the_upper_vacuum_eV": {"r²SCAN+rVV10": [-5.98, -4.44], "HSE06+rVV10": [-6.31, -4.29]}}, "landing_from_below": {"height_A": -2.7, "nearest_neighbours_A": {"S": [2.26, 2.26, 2.35], "Mo": [2.68]}, "guest_hirshfeld_moment_muB": 0.0, "guest_bader_charge_e": 0.1, "largest_move_of_a_sheet_atom_A": 0.23, "cell_moment_muB": {"r²SCAN+rVV10": 0.0, "HSE06+rVV10": 0.0, "rev-vdW-DF2": 0.0, "RPBE": 0.0}, "highest_filled_and_lowest_empty_level_from_the_upper_vacuum_eV": {"r²SCAN+rVV10": [-6.0, -4.83], "HSE06+rVV10": [-6.29, -4.64]}}, "top_of_the_path": {"height_A": -0.19, "nearest_neighbours_A": {"S": [2.28], "Mo": [2.44, 2.58, 2.61]}, "guest_hirshfeld_moment_muB": 0.32, "guest_bader_charge_e": -0.4, "sheet_bonds_opened": ["Mo–S from 2.37 to 4.44 Å"], "sheet_bonds_made": ["Mo–S from 4.06 to 2.53 Å", "Mo–S from 4.00 to 2.55 Å"], "largest_move_of_a_sheet_atom_A": 1.56, "cell_moment_muB": {"r²SCAN+rVV10": 2.0, "HSE06+rVV10": 2.0, "rev-vdW-DF2": 2.0, "RPBE": 2.0}, "highest_filled_and_lowest_empty_level_from_the_upper_vacuum_eV": {"r²SCAN+rVV10": [-5.47, -5.01], "HSE06+rVV10": [-5.74, -4.89]}, "energy_of_bending_the_sheet_alone_eV": 5.88}, "path": {"about": "From above to below, in r²SCAN+rVV10, without the finer mesh. Energies count from the landing from above, and the images' include the smearing's entropy.", "steps": [{"minimum_eV": 0.0, "height_A": 1.81, "nearest_neighbours_A": {"Mo": [2.61, 2.61, 2.61]}}, {"hop": "climbed", "top_eV": 5.68, "images_height_A": [1.81, 0.89, -0.19, -0.85, -1.5, -2.35, -2.98, -3.11, -3.59], "images_eV": [0.0, 3.84, 5.68, 5.01, 4.94, 3.81, 3.15, 3.3, 3.08], "images_cell_moment_muB": [0.0, 0.0, 2.0, 0.0, 0.0, 0.0, 0.0, 0.0, 0.0], "its_dips_relaxed": [{"minimum_eV": 2.71, "height_A": -2.7, "nearest_neighbours_A": {"S": [2.26, 2.26, 2.35], "Mo": [2.68]}}]}, {"minimum_eV": 3.08, "height_A": -3.59, "nearest_neighbours_A": {"S": [2.06]}}, {"hop": "climbed", "top_eV": 3.34, "images_height_A": [-3.59, -3.54, -3.34, -2.94, -2.7], "images_eV": [3.08, 3.17, 3.34, 3.1, 2.71], "images_cell_moment_muB": [0, 0, 0, 0, 0]}, {"minimum_eV": 2.71, "height_A": -2.7, "nearest_neighbours_A": {"S": [2.26, 2.26, 2.35], "Mo": [2.68]}}], "crosses_this_far_from_the_axis_A": 0.9, "higher_paths_tops_eV": [5.91]}, "structures": {"about": "Cartesian positions in Å, from r²SCAN+rVV10, of the guest and of 24 of the sheet's atoms about its way.", "cell": [[14.276, 8.242, 0.0], [-14.276, 8.242, 0.0], [0.0, 0.0, 17.0]], "empty": ["Mo 3.14 -1.81 -0.03", "Mo 1.53 0.89 -0.08", "S 3.08 0.00 1.52", "S 3.16 0.02 -1.60", "S -4.75 2.74 1.57", "Mo -1.53 0.89 -0.08", "S 0.00 0.00 -1.65", "Mo -3.16 3.65 0.00", "S -1.54 2.67 1.52", "S -1.60 2.73 -1.60", "Mo 0.00 3.63 -0.03", "S 1.54 2.66 1.52", "S 1.60 2.73 -1.60", "Mo 3.16 3.65 0.00", "Mo -1.58 -4.56 0.00", "Mo -3.14 -1.81 -0.03", "S -1.54 -2.66 1.52", "S -1.56 -2.75 -1.60", "Mo 0.00 -1.77 -0.08", "S 1.54 -2.66 1.52", "S 1.56 -2.75 -1.60", "Mo -4.74 0.92 0.00", "S -3.08 0.00 1.52", "S -3.16 0.02 -1.60"], "landing_from_above": ["Pt 0.00 0.00 1.80", "Mo 3.16 -1.82 -0.01", "Mo 1.60 0.93 -0.03", "S 3.14 0.00 1.54", "S 3.18 0.01 -1.58", "S -4.76 2.75 1.56", "Mo -1.61 0.93 -0.03", "S 0.00 0.00 -1.54", "Mo -3.17 3.66 0.00", "S -1.57 2.72 1.54", "S -1.60 2.75 -1.58", "Mo 0.00 3.65 -0.01", "S 1.57 2.72 1.54", "S 1.60 2.75 -1.58", "Mo 3.17 3.66 0.00", "Mo -1.59 -4.58 0.00", "Mo -3.16 -1.82 -0.01", "S -1.57 -2.72 1.54", "S -1.58 -2.76 -1.58", "Mo 0.00 -1.85 -0.03", "S 1.57 -2.72 1.54", "S 1.58 -2.76 -1.58", "Mo -4.76 0.92 0.00", "S -3.14 0.00 1.54", "S -3.18 0.01 -1.58"], "landing_from_below": ["Pt -1.70 0.98 -2.85", "Mo 3.14 -1.81 -0.03", "Mo 1.54 0.89 -0.09", "S 3.07 0.00 1.52", "S 3.19 0.02 -1.59", "S -4.73 2.73 1.54", "Mo -1.54 0.89 -0.18", "S 0.09 -0.05 -1.72", "Mo -3.17 3.66 -0.03", "S -1.53 2.63 1.43", "S -1.58 2.92 -1.72", "Mo 0.03 3.65 -0.06", "S 1.53 2.67 1.51", "S 1.63 2.74 -1.60", "Mo 3.17 3.65 0.01", "Mo -1.58 -4.57 0.01", "Mo -3.15 -1.85 -0.06", "S -1.55 -2.66 1.51", "S -1.56 -2.78 -1.60", "Mo 0.00 -1.78 -0.09", "S 1.53 -2.66 1.52", "S 1.57 -2.77 -1.59", "Mo -4.75 0.92 -0.03", "S -3.05 0.01 1.43", "S -3.32 -0.09 -1.72"], "top_of_the_path": ["Pt -0.73 0.58 -0.28", "Mo 3.26 -1.87 -0.13", "Mo 1.83 0.84 -0.35", "S 3.17 -0.05 1.40", "S 3.46 -0.07 -1.76", "S -4.66 2.68 1.62", "Mo -2.90 1.58 0.18", "S 0.49 -0.22 -2.04", "Mo -3.09 4.04 0.11", "S -1.54 2.90 1.67", "S -1.61 2.84 -1.50", "Mo 0.05 3.68 -0.01", "S 1.60 2.56 1.41", "S 1.62 2.81 -1.69", "Mo 3.19 3.62 -0.05", "Mo -1.55 -4.51 -0.03", "Mo -3.18 -1.82 0.01", "S -1.42 -2.59 1.44", "S -1.61 -2.72 -1.66", "Mo 0.16 -1.88 -0.31", "S 1.61 -2.66 1.40", "S 1.73 -2.90 -1.73", "Mo -5.16 0.64 0.12", "S -3.45 -0.12 1.72", "S -3.46 -0.02 -1.53"]}, "run_times": ["relaxation with r²SCAN+rVV10 in our DFT code (3 atoms): 6 s on 8 vCPUs (AMD EPYC).", "starting structures, relaxed by the learned potential PET-MAD-S 1.6 (80 atoms): 50 s on 4 vCPUs (AMD EPYC).", "r²SCAN+rVV10 relaxations in our DFT code, with searches for lower electronic states, 22 runs (80 to 81 atoms): 90 to 474 s each on 16 vCPUs (AMD EPYC).", "a search for resting places and paths, by the learned potential PET-MAD-S 1.6 (81 atoms): 1,445 s on 8 vCPUs (AMD EPYC).", "r²SCAN+rVV10 climbing elastic band in our DFT code, with a search for lower electronic states at its top, 4 runs (81 atoms): 574 to 5,458 s each on 16 vCPUs (AMD EPYC, Intel Xeon).", "single points in our DFT code, with searches for lower electronic states, by r²SCAN+rVV10, rev-vdW-DF2, RPBE, 5 runs (1 to 81 atoms): 229 to 1,768 s each on 16 vCPUs (AMD EPYC).", "HSE06+rVV10 single point in our DFT code, started from r²SCAN+rVV10's, with searches for lower electronic states, 5 runs (1 to 81 atoms): 41 to 75 s each on one H200.", "single points in our DFT code, with searches for lower electronic states, by r²SCAN+rVV10 (80 atoms): 375 s on 16 vCPUs (AMD EPYC).", "r²SCAN+rVV10 relaxation of the solid metal in our DFT code (1 atoms): 10 s on 8 vCPUs (AMD EPYC)."]}